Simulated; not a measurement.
{"formula": "TlFe2S3", "space_group": "P2_1/m", "property": "electric field gradients and quadrupole couplings", "method": {"name": "r²SCAN", "program": "dft", "known_error": "In our tests on 74 crystals, none a known magnet or with a U, 83 quadrupole couplings lay typically 10% from the measured ones, but small ones can be far off, and in four salts with nearly degenerate d orbitals Fe's Mössbauer splittings were mostly 1.6 to 3 times too large."}, "notes": ["The gradients are for atoms at rest. Vzz is the tensor's principal value of largest size. A coupling is the size of eQVzz/h, for the isotope's tabulated quadrupole moment Q (Stone, IAEA, INDC(NDS)-0833, 2021). A site's number counts its element's sites in the structure's order.", "Spin–orbit coupling is left out, which can move the gradients at and beside Tl. In our tests it moved some heavy elements' by next to nothing, and Bi's in Bi₂Se₃ by over half.", "We haven't compared a gradient at Tl with measurement, so the known error doesn't cover it.", "The gradients are those of the magnetic state, whose order, uneven filling of the orbitals or slight distortion can give a site a gradient or an asymmetry that the structure's symmetry forbids. Where it makes a site's atoms differ, the largest is given. An NQR line leaves out the hyperfine field of that order, which would split it.", "The remaining notes are on the crystal's structure and ground state.", "r²SCAN can choose the wrong magnetic order, or give one to a crystal that really has none."], "caution": "The crystal's structure or ground state is in some doubt; see the notes after the results.", "structure": {"cell": {"a": 7.185, "b": 5.47, "c": 7.228, "beta": 102.86}, "sites": [["Tl", "2e", 0.1711, 0.25, 0.3473], ["Fe", "4f", 0.364, 0.5001, 0.8424], ["S", "2e", 0.1162, 0.25, 0.7911], ["S", "2e", 0.6298, 0.25, 0.8993], ["S", "2e", 0.6311, 0.25, 0.3967]], "relaxed_in": "r²SCAN", "starting_structure": "a measured one from the Crystallography Open Database"}, "values": {"sites": {"Tl": {"Vzz_1e21_V_per_m2": -3.4, "asymmetry": 0.64}, "Fe": {"Vzz_1e21_V_per_m2": 3.25, "asymmetry": 0.46}, "S1": {"Vzz_1e21_V_per_m2": -2.73, "asymmetry": 0.05, "Vzz_axis": "at 85° to its shortest bond (to Fe)", "isotope": "33S", "quadrupole_coupling_size_MHz": 4.58, "highest_NQR_line_MHz": 2.29}, "S2": {"Vzz_1e21_V_per_m2": -2.29, "asymmetry": 0.25, "Vzz_axis": "at 55° to its shortest bond (to Fe)", "isotope": "33S", "quadrupole_coupling_size_MHz": 3.84, "highest_NQR_line_MHz": 1.94}, "S3": {"Vzz_1e21_V_per_m2": -2.75, "asymmetry": 0.05, "Vzz_axis": "at 83° to its shortest bond (to Fe)", "isotope": "33S", "quadrupole_coupling_size_MHz": 4.62, "highest_NQR_line_MHz": 2.31}}}, "ground_state": {"method": "r²SCAN", "program": "dft", "energy_above_hull_meV_per_atom": 0, "magnetic_order": "antiferromagnetic"}, "notes_on_the_results": {"notes": ["By Löwdin's projections, S1's p orbital along the axis of Vzz holds 1.64 electrons, and the two across it 1.55 each on average; S2's p orbital along the axis of Vzz holds 1.61 electrons, and the two across it 1.55 each on average; S3's p orbital along the axis of Vzz holds 1.63 electrons, and the two across it 1.55 each on average. These counts move charge from anions to cations, so they compare only between sites with like neighbours, and to about 0.03 electron. In our tests an imbalance of under 0.2 electron followed the gradient poorly.", "The remaining notes are on the crystal's structure and ground state.", "The crystal's relaxation began in space group Cmcm with 12 atoms in the primitive cell, and didn't keep that symmetry.", "Without a U, the gap in r²SCAN of a compound with moments on an open d shell can be several times too narrow."]}, "run_times": {"this_property": ["r²SCAN single point with electric field gradients (24 atoms, 80 k-points, spin-polarised): 24 s on 16 vCPUs (AMD EPYC).", "r²SCAN single point (24 atoms, 80 k-points, spin-polarised): 38 s on 16 vCPUs (AMD EPYC).", "Together these used 17 vCPU-minutes."]}}